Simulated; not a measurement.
{"formula": "YMg14Zr", "space_group": "P-6m2", "property": "relaxed structure and formation energy", "method": {"name": "r²SCAN", "program": "dft", "known_error": "On alloys and other crystals with few anions or none in our tests, it missed measured formation enthalpies by 0.05 eV per atom and volumes by 1.5% on average. Its competing phases and elements may have used any of our builds. Put on one zero, their energies agreed within 0.13 meV per atom in nine of ten, but about one magnetic run in fifty ended in another state."}, "notes": ["A learned potential took the relaxation's first steps, and DFT finished it. No distortion of lower symmetry was looked for, except any that an order of spins or orbitals brings, so the crystal may be unstable against one.", "The hull is built from a list of measured and predicted phases of these elements, in the same method. Most of those were relaxed by a learned potential and then loosely by DFT, which in a few left the potential's cell as it was.", "In our tests the cohesive energies of 22 transition metals missed by 0.4 eV per atom on average, and a compound carries its elements' errors in proportion.", "The states at the Fermi level are averaged over about 0.1 eV.", "A label such as Mg1 counts that element's sites, in the structure's order.", "The formation energy is relative to hcp Y (ferromagnetic in r²SCAN, unlike the real metal; the moments lower that metal by about 40 meV per Y atom), hcp Mg and ω-Zr (lower in r²SCAN than its usual form).", "The relaxed crystal is itself among the listed phases, one from the Materials Project.", "r²SCAN can give a metal moments that are too large, or that the real one lacks, and can choose the wrong order."], "caution": "Some of these results are doubtful; see the notes after them.", "structure": {"cell": {"a": 6.501, "c": 10.23}, "sites": [["Y", "1a", 0, 0, 0], ["Mg", "2h", "1/3", "2/3", 0.2449], ["Mg", "3j", 0.5051, 0.4949, 0], ["Mg", "3k", 0.5014, 0.4986, 0.5], ["Mg", "6n", 0.8336, 0.1664, 0.2562], ["Zr", "1b", 0, 0, 0.5]], "relaxed_in": "r²SCAN", "before_relaxation": {"source": "a calculated one from the Alexandria database", "space_group": "P-6m2", "cell": {"a": 6.531, "c": 10.229}, "sites": [["Y", "1a", 0, 0, 0], ["Mg", "2h", "1/3", "2/3", 0.2454], ["Mg", "3j", 0.5051, 0.4949, 0], ["Mg", "3k", 0.5009, 0.4991, 0.5], ["Mg", "6n", 0.8338, 0.1662, 0.2562], ["Zr", "1b", 0, 0, 0.5]]}}, "values": {"formation_energy_eV_per_atom": 0.036, "energy_above_hull_meV_per_atom": 65, "cohesive_energy_eV_per_atom": 2.07, "band_gap_eV": 0.0, "states_at_fermi_level_per_eV_per_atom": 0.58, "unenhanced_sommerfeld_coefficient_mJ_per_K2_per_mol_of_atoms": 1.37, "density_g_per_cm3": 2.31, "volume_Å3_per_atom": 23.4, "magnetic_order": "ferromagnetic", "kind_of_order_is_decided_in_this_method": false, "net_moment_μB_per_formula_unit": 1.53, "dimensions_of_bonding": 3, "is_polar": false, "nearest_neighbours_Å": {"Mg–Mg": 3.12, "Mg–Zr": 3.12, "Y–Mg": 3.22}, "neighbours": {"Y": "12 Mg (6 at 3.22 and 6 at 3.25 Å) [anticuboctahedron]", "Mg1": "12 Mg (3 at 3.17, 3 at 3.22 and 6 at 3.25 Å) [anticuboctahedron]", "Mg2": "10 Mg at 3.15 to 3.35 Å and 2 Y at 3.25 Å [anticuboctahedron]", "Mg3": "10 Mg (4 at 3.12, 4 at 3.22 and 2 at 3.28 Å) and 2 Zr at 3.25 Å [anticuboctahedron]", "Mg4": "10 Mg at 3.12 to 3.26 Å, 1 Zr at 3.12 Å and 1 Y at 3.22 Å [anticuboctahedron]", "Zr": "12 Mg (6 at 3.12 and 6 at 3.25 Å) [anticuboctahedron]"}, "lowest_mixture_of_other_formulas": [{"formula": "Mg", "share_of_atoms": 0.594}, {"formula": "Y2Mg7", "space_group": "Cmcm", "share_of_atoms": 0.281, "formation_energy_eV_per_atom": -0.092, "structure_is_by_analogy": true}, {"formula": "MgZr", "space_group": "P4/nmm", "share_of_atoms": 0.125, "formation_energy_eV_per_atom": -0.023, "structure_is_from": "OQMD"}], "energy_above_that_mixture_meV_per_atom": 65}, "notes_on_the_results": {"notes": ["Another structure of this formula, one from the Materials Project in space group Amm2, lies 6 meV per atom below the crystal. That structure has a formation energy of 0.030 eV per atom and 23.5 Å³ per atom, and is listed with 16 atoms in its primitive cell. On its own mesh of k-points, that structure's gap is zero in r²SCAN.", "The magnetic order is undecided, since the lowest states are too close to rank with confidence."]}, "run_times": {"relaxation_and_ground_state": ["The learned potential PET-MAD, first guess at the structure, which DFT may not use (16 atoms): 11 s on 4 vCPUs (Intel Xeon).", "r²SCAN single point, 4 runs (16 atoms): from 13 s (144 k-points, light settings) to 56 s (144 k-points, spin-polarised, light settings) on 4 vCPUs (Intel Xeon), summing to 2.0 min.", "r²SCAN single point, 7 runs (spin-polarised): from 25 s (32 atoms, 72 k-points, light settings) to 2.5 min (32 atoms, 400 k-points) on 16 vCPUs, summing to 8.0 min.", "r²SCAN relaxation, 2 runs (16 atoms, 144 k-points, spin-polarised, 3 steps): 15 to 19 s each on 16 vCPUs.", "r²SCAN single point with band energies (16 atoms, 800 k-points, bands at 74 k-points, spin-polarised): 1.7 min on 16 vCPUs (Intel Xeon).", "Together these used 2.9 vCPU-hours."]}}